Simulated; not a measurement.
{"formula": "CuAg6Zn5", "space_group": "Immm", "property": "optical response and colour of a metal", "method": {"name": "r²SCAN", "program": "dft", "known_error": "In our tests on 21 metals, its reflectance near 633 nm missed the measured one by 4 percentage points in the median, but by 19 to 28 in copper, TiN and AuAl₂, and in an earlier test by 38 in VN."}, "notes": ["The spectrum is that of independent particles, without local fields or spin–orbit coupling. The free electrons' damping isn't calculated, but taken as 0.1 eV. The transitions between bands are smeared by 0.1 eV, and their lifetimes, which would smooth peaks and dips, are left out.", "A reflectance is a flat surface's at normal incidence, and the colour is that of its mirror reflection in daylight. They and ε are means over polarisations. The film is free-standing and has that mean ε, and the sunlight is AM1.5G. The sphere is far smaller than the wavelength, and a value for a range is a mean over photon energy.", "r²SCAN puts the filled d bands of Ag too high, so any transitions from them begin too low, in a true metal by some tenths of an eV.", "The lowest plasmon is taken as the first energy at which ε₁ rises through zero with an ε₂ under 2, or under 5 if that zero is sharp."], "values": {"unscreened_plasma_energy_of_free_electrons_eV": 8.8, "least_unscreened_plasma_energy_over_polarisations_eV": 8.4, "polarisation_of_plasmon_and_onset": "none, as they are those of the mean ε", "lowest_plasmon_eV": null, "interband_onset_eV": null, "reflectance_percent": {"450 nm": 62, "550 nm": 68, "633 nm": 86, "650 nm": 89}, "permittivity_at_633_nm": {"ε1": -14, "ε2": 4.2}, "interband_ε2": {"0.5 eV": 41, "0.75 eV": 10, "1 eV": 4.2, "1.25 eV": 2.2, "1.5 eV": 1.6, "2 eV": 3.8, "3 eV": 8.2, "5 eV": 3.7}, "plasmonic_quality_−ε1/ε2_at_633_nm": 3.2, "colour_CIELAB": {"L*": 87, "a*": 7, "b*": 7, "C*": 10}, "sunlight_absorbed_by_an_opaque_piece_percent": 15, "daylight_through_a_10_nm_film_percent": 41, "width_of_hyperbolic_range_eV": 0.0, "absorption_of_a_small_sphere_in_water_um2_per_um3": {"400 to 700 nm": 22, "700 to 1350 nm": 0.61}, "mean_interband_ε2_from_800_to_2500_nm": 8.0}, "structure": {"cell": {"a": 4.107, "b": 7.276, "c": 12.33}, "sites": [["Cu", "2a", 0, 0, 0], ["Ag", "4h", 0, 0.25, 0.5], ["Ag", "8l", 0, 0.2496, 0.1659], ["Zn", "2d", 0.5, 0, 0.5], ["Zn", "4i", 0, 0, 0.3317], ["Zn", "4j", 0.5, 0, 0.1623]], "relaxed_in": "r²SCAN", "starting_structure": "a calculated one from the Alexandria database"}, "ground_state": {"method": "r²SCAN", "program": "dft", "energy_above_hull_meV_per_atom": 51, "magnetic_order": "none"}, "notes_on_the_results": {"notes": ["The free electrons' plasma energy is 8.80 eV (9.1 along a, 8.8 along b and 8.4 along c). The mean ε₁ first rises through zero at 8.47 eV, but with an ε₂ of 2.3 that is too damped to count as a plasmon. With such a loss a zero counts only if its width is under a fifth of its energy, and this one's width is more than that energy. The mean ε has no plasmon up to 22 eV.", "Up to 8 eV, the mean ε₂ of the transitions between bands has a local peak of 8.6 at 2.6 eV. It is already over 1 at 0.3 eV, the lowest energy that is looked at, so no onset is given.", "At 633 nm, depending on the polarisation, it reflects 88% along a, 84% along b and 87% along c, a contrast of 4 points.", "The absorption of a small sphere of it in water has no strong, clear peak between 0.5 and 5 eV, but rises to 121 μm² per μm³ by 5 eV. The sphere's plasmon needs ε₁ near −3.5 and a small ε₂."]}, "run_times": {"this_property": ["r²SCAN single point with independent-particle optics (12 atoms, 324 k-points, 162-point k-mesh for the optics, 155 bands, k·p interpolation between the k-points): 2.9 min on 4 vCPUs (AMD EPYC)."]}}